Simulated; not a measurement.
{"formula": "Bi6TeO12", "space_group": "R-3", "property": "point defect", "of": {"defect": "interstitial Te"}, "method": {"name": "r²SCAN+rVV10 supercell at one k-point, searched from several starting structures in PBEsol, relaxed in VASP, given its energies by single points in our DFT code, corrected for its size, and set against HSE06's band edges", "program": "VASP 6.6.1 for the supercells' structures, with our DFT code for their energies, our DFT code for the band edges and the permittivity, and pydefect 0.10.1 for the correction", "known_error": "This sort of defect wasn't checked systematically, but donors' levels deeper than 0.1 eV were 0.4 eV from measured ones on average, and anion vacancies' 0.6 eV; formation energies were 0.5 eV off for Schottky and Frenkel pairs, nearly all in halides, and a like calculation of neutral oxygen vacancies was 0.8 eV off. All those tests but the oxygen vacancies' had VASP's energies for the supercells, and not our DFT code's. The cells weren't relaxed again in our DFT code, which would usually change the energies only slightly."}, "notes": ["Charges from +6 to +2 were calculated, in a supercell of 76 atoms whose images lie 10.4 Å apart. There, at one mean-value k-point, away from Γ, VASP relaxed 19 defect structures with PBEsol, and then, with r²SCAN+rVV10, the best at each charge that the defect held. A relaxation stops, often at its first step in the second functional, once it is predicted to gain under 4 meV more in the first or 8 meV in the second, and that gain is counted. One that runs out of steps may have up to 50 meV left. The size correction (after Kumagai and Oba) uses a static permittivity of 21 to 40 by axis.", "The remaining notes are on the crystal's structure and ground state.", "Without spin–orbit coupling, a wide gap in r²SCAN+rVV10 of an oxide of Bi is typically within about 10% of the measured edge of absorption.", "With spin–orbit coupling a gap in r²SCAN+rVV10 is usually too narrow, so it needn't be nearer the real one than the gap without."], "caution": "Some of these results are doubtful; see the notes after them.", "values": {"host_band_gap_eV": 3.52, "stable_charges": [6, 4, 2], "further_charges_may_be_stable": true, "transition_levels": [{"charges": "+6/+4", "above_valence_band_eV": 1.42, "below_conduction_band_eV": 2.11}, {"charges": "+4/+2", "above_valence_band_eV": 1.59, "below_conduction_band_eV": 1.94}], "formation_energy_with_fermi_level_at_valence_band_top_eV": {"+6": -5.2, "+5": -3.1, "+4": -2.36, "+3": null, "+2": 0.82}, "formation_energy_with_fermi_level_in_mid_gap_eV": 4.34, "growth_for_these_energies": {"favours_the_defect": "most", "chemical_potentials_from_elements_at_0_K_eV": {"Te": -0.4}, "in_equilibrium_with": ["the phases into which the crystal would decompose, in its place", "solid Bi₆Te₂O₁₅", "solid Bi₂O₂(TeO₃) from the Materials Project"]}, "opposite_growth": {"chemical_potentials_from_elements_at_0_K_eV": {"Te": -2.33}, "in_equilibrium_with": ["the phases into which the crystal would decompose, in its place", "O₂ gas at 1000 K and 1 bar", "solid Bi₂O₃ from the Materials Project", "solid Bi₆Te₂O₁₅"], "adds_to_formation_energy_eV": 1.93}}, "structure": {"cell": {"a": 10.41, "c": 9.317}, "sites": [["Bi", "18f", 0.0465, 0.2393, 0.6558], ["Te", "3a", 0, 0, 0], ["O", "18f", 0.0428, 0.172, 0.8845], ["O", "18f", 0.039, 0.2019, 0.3902]], "relaxed_in": "r²SCAN+rVV10", "starting_structure": "a calculated one from the Open Quantum Materials Database"}, "ground_state": {"method": "r²SCAN+rVV10", "program": "our DFT code", "energy_above_hull_meV_per_atom": 17, "magnetic_order": "none"}, "notes_on_the_results": {"notes": ["Aligned by the mean electrostatic potential, HSE06's valence-band top lies 0.46 eV below r²SCAN+rVV10's, and its conduction-band bottom 0.27 eV above r²SCAN+rVV10's, whose gap is 2.79 eV with the supercell's settings. These values leave out spin–orbit coupling, which narrows the ground state's gap by 0.23 eV. Unless it is said below, a deep level stays put while those edges move, so its depth changes by that edge's shift.", "The formation energies and levels are from single points in our DFT code with r²SCAN+rVV10, at the same k-point, on the structures that VASP relaxed: the perfect cell's and the defect's at charges of +6, +5, +4, +3 and +2. The elements' energies are our DFT code's too, as the chemical potentials are. The structures, the spins, the orbitals that decide which states count and the band masses are VASP's. So are r²SCAN's own gap and band edges above.", "The level (+6/+4) takes more than one electron at once (negative U), and there the charge +5 lies 0.68 eV higher. The level (+4/+2) takes more than one electron at once, but a charge between may be stable, so a negative U isn't shown. It isn't known whether the defect can turn negative.", "At a charge of +4, it has 5 O at 1.97 to 2.35 Å. At a charge of +2, it has 4 O at 1.89 to 2.23 Å. At a charge of +6, it has 6 O at 1.93 Å.", "These energies put the crystal 17 meV per atom above its competing phases of other formulas, which is within the functional's error, so it is taken as level with them, which narrows the chemical potentials' range or fixes them. From its element at 0 K, whatever else that would form, it costs 0.40 eV less.", "At a charge of +6 the correction for the cell's size is 4.4 eV. It takes the charge as a point, and hasn't been tested here at so high a charge, so what rests on that state is less sure than usual.", "These further numbers aren't settled. With a calculated band mass of 0.96 free-electron masses, a hydrogen-like model would bind the electron at a charge of +1 by roughly 0.075 eV.", "Whether a charge more negative than +2 is stable isn't known, since that turns on an energy that this method can't give.", "These numbers aren't settled, and are only for information. With the Fermi level at the valence-band top, the formation energy came out at 4.27 eV or less at a charge of +1 and 7.77 eV or less at 0. A bound isn't a run's energy, but that of the next charge with a weakly bound carrier added.", "O₂ is taken as no richer than at 1000 K and 1 bar, and all else is at 0 K. With the Fermi level near enough to the valence-band top its energy is below zero, so it would form until it had pushed the Fermi level back.", "The size correction reaches 4.4 eV, so the energy at a charge of +6, +5, +4 and +3 is less sure. Only its likeliest places were calculated, so a lower one may have been missed. Only the nearest neighbours are listed, so longer bonds may be left out. In such a compound of Bi, HSE06's gap may be too wide as well as too narrow, and the levels' depths err with it. The edges' error also passes into the formation energies of charged states, and of those with a shallow or localised carrier.", "At some charges this defect may be lower with a carrier that traps itself beside it, since such a trap wasn't sought at every charge. So the values that this is likeliest to change aren't given, and the others are for the structures that were found."]}, "run_times": {"this_property": ["Our DFT code, r²SCAN single point (19 atoms, 54 k-points): 9 s on 4 vCPUs (AMD EPYC).", "Our DFT code, r²SCAN single point (19 atoms, 144 k-points): 9 s on 16 vCPUs (AMD EPYC).", "Our DFT code, r²SCAN single point with band energies, 3 runs (19 atoms, 54 k-points): from 9 s (bands at 48 k-points) to 12 s (bands at 68 k-points) on 16 vCPUs (AMD EPYC), summing to 30 s.", "Our DFT code, r²SCAN single point with band energies (19 atoms, 80 k-points, bands at 4 k-points): 12 s on 4 vCPUs (AMD EPYC).", "Our DFT code, HSE06 single point with band energies (19 atoms, 54 k-points, bands at 3 k-points): 1.8 min on 16 vCPUs (AMD EPYC).", "Our DFT code, r²SCAN DFPT Γ-point phonons, permittivity and Born charges with their ground state (19 atoms, 54 k-points, further k-points of its own for the field's response): 49 s on 16 vCPUs (AMD EPYC).", "pydefect, finite-size charge corrections, 24 runs: 2 to 3 s each on 4 vCPUs, summing to 57 s.", "Our DFT code, r²SCAN+rVV10 single point, 6 runs (1 k-point): from 30 s (76 atoms) to 74 s (77 atoms, spin-polarised, charged cell) on 4 vCPUs (Intel Xeon), summing to 4.6 min.", "Our DFT code, r²SCAN+rVV10 single point with band energies (19 atoms, 80 k-points, bands at 4 k-points): 14 s on 4 vCPUs (Intel Xeon).", "Its runs, timed or not, include those on the perfect crystal, and any on an element, but not those behind its hull of competing phases."]}}